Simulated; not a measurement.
{"fragment": "SiH2Cl", "formula": "SiH2Cl", "covered_by": "CH2CHCH2*, 2 in the cell, or 1.7 a nm²", "face": "NiSi(111)", "about": "Part of a network of reactions for the thermal atomic layer deposition of NiSi on itself. The slab was cut from the crystal at rev-vdW-DF2's lattice (a = 5.156, b = 3.364, c = 5.600 Å), and is 8.2 Å thick, with its lowest 57% of atoms held and Ni and Si outermost. In rev-vdW-DF2 it had the lowest surface energy, by only 1 to 3%, of 39 endings of 9 low-index faces that aren't polar, each in its smallest cell, at chemical potentials midway between those of the film's equilibria with its two neighbouring solids. In rev-vdW-DF2's tests of this slab with Cl, CO and an adatom, a finer k-mesh than the energies' moved an energy of adsorption by up to 0.01 eV (0.8%), a wider cell (where the site was the same) by 0.009 eV (0.7%), and more held layers by 0.03 eV (2.3%), where the percentages are of those energies' mean size.", "method": "Plane-wave PAW DFT in our DFT code. rev-vdW-DF2 made the structures and vibrations, from starts that learned potentials proposed, and r²SCAN+rVV10, optB88-vdW and RPBE are single points on those structures. optB88-vdW is close kin to rev-vdW-DF2, so their agreement shows little. RPBE has no dispersion, so it binds large fragments too weakly, to the slab and to each other. A star marks what is adsorbed. Energies are electronic, with no zero-point energy unless they say so. PET-MAD ran with D3 dispersion. The slab is Ni42Si48, with its lowest 51 atoms held, in a cell of 1.16 nm² by 25 Å, with a dipole correction. Its k-mesh is 2×2 shifted for structures and 3×3 shifted for energies, which are extrapolated from a Gaussian smearing of 0.2 eV. Each energy had a search for lower electronic states. rev-vdW-DF2's also tested for a magnet, and the other methods have spin only where it found one. In a bond or a structure the slab's atoms are marked (s) and the layer's (l), and z is from the slab's highest atom under the layer alone. Atoms count as bonded within 1.22 times the sum of their covalent radii plus 0.1 Å, and hollows of different stacking aren't told apart. Wavenumbers are with the slab held still, so by the reduced mass the stretch of a bond to one of its atoms is too low, by up to about half where that atom is much the lighter. The layer is held still too, so the stretch of a heavy atom's bond to one of its light atoms can be several times too low. The layer's copies are spectators, and whatever the equation names is added to them. Every structure has that same count, which stay whole on the slab but are arranged anew, and its energy is taken against the layer alone, as its own search arranged it, which needn't be the lowest way. What is added can squeeze the spectators into the rest of a small cell, which can cost more than on a wide face at this coverage. Only a metal atom that is added, bare or in a complex, may bond to spectators, and not if one of its ligands is their like. Any other bond to one counts as another species, and so as another step. Whether such a layer would form, or last at a process's temperature, isn't tested here.", "the_layer_alone_in_rev-vdW-DF2": {"copies_by_their_bonds": {"C to 1 Si (×3)": 2}}, "known_errors": ["Against 9 binding energies of H, O and small molecules on Ru, Rh and Ir, derived from measurements, the mean absolute error was 0.33 eV (29% of the mean size) in rev-vdW-DF2, 0.49 (43%) in r²SCAN+rVV10, 0.33 (29%) in optB88-vdW and 0.29 (25%) in RPBE. In rev-vdW-DF2, all of them were too strong. RPBE's error is mostly that of NH₃ and two alkanes, which it binds too weakly or not at all. In rev-vdW-DF2, 7 differences between them of over 0.2 eV (0.61 on average) were 25% off, and 100% had the right sign. So rev-vdW-DF2 missed our pass mark (0.2 eV and 25%, with differences under 50% off and 85% right in sign). Trends between faces are barely tested. No measured case had a halogen, a precursor or a large ligand, or was on Mo or a compound.", "That check is of clean faces. Among spectators only two values were checked, water's binding among O on Ru and CO's barrier to burning among O on Rh (with 0.44 of a layer, against the measured 0.5), and the mean absolute error was 0.18 eV (20% of the mean size) in rev-vdW-DF2, 0.33 (37%) in r²SCAN+rVV10, 0.18 (21%) in optB88-vdW and 0.27 (30%) in RPBE. These are too few for a pass.", "A lower arrangement may exist. A fragment that is no step's reactant has seldom had such a start.", "Of 161 random states and tops on covered faces, a search twice as long from another seed found one lower by over 0.1 eV for 29 (18%), by 1.12 eV at most, and only a higher one for 25. It found one for 1 of the 2 that had none.", "In 14 random cases with no spin in the narrower cells, VASP's r²SCAN+rVV10 gave the saddles' heights over their two ends within 0.008 eV of this program's on average (1.0% of their mean size), and 0.04 eV at worst."], "search": "The learned potential PET-MAD relaxed 56 starts, and then 32 changes to the lowest. Some were set aside, as it broke up (2 starts). Another learned potential relaxed the lowest again. DFT relaxed 5 of the proposed structures.", "reaction": "SiH4(g) + HCl(g) → SiH2Cl* + 1.5 H2(g)", "its_energy_eV": {"covered": {"rev-vdW-DF2": -1.79, "r²SCAN+rVV10": -1.9, "optB88-vdW": -1.86, "RPBE": -1.15, "range": "0.75 eV, 45% of their mean size (0.11 eV without RPBE)", "signs": "agree"}, "clean": {"rev-vdW-DF2": -1.77, "r²SCAN+rVV10": -1.88, "optB88-vdW": -1.83, "RPBE": -1.18}}, "rise_from_the_clean_face_eV": {"rev-vdW-DF2": -0.02, "r²SCAN+rVV10": -0.02, "optB88-vdW": -0.04, "RPBE": 0.03, "range": "0.07 eV, of values near zero (0.02 eV without RPBE)", "signs": "too near zero to tell"}, "in_rev-vdW-DF2": {"bonded": "Si to 1 Si", "bonded_on_the_clean_face": "Si to 1 Si", "bonds_to_the_slab_Å": {"Si1–Si(s)": [2.35]}, "own_bonds_Å": {"Si1–H2": 1.5, "Si1–H3": 1.49, "Si1–Cl4": 2.1}, "bader_charge_e": -0.15, "bader_charges_e": {"Si1": 1.89, "H2": -0.64, "H3": -0.65, "Cl4": -0.76}, "work_function_eV": {"the_layer_alone": 4.2, "with_it": 4.49}, "wavenumbers_cm-1": "25 44 93 108 284 443 479 642 751 895 2123 2138", "to_the_nearest_spectators_Å": ["H2–H(l) 2.61", "Cl4–H(l) 2.98"], "structure_Å": "Si1 0.00 0.00 2.30; H2 -0.42 1.27 2.96; H3 -0.97 -1.08 2.66; Cl4 1.82 -0.52 3.21; Si(s) 0.40 0.19 -0.01; H(l) -1.06 3.53 1.83; H(l) 4.29 0.34 1.78"}, "run_times": ["a search for a fragment's layers with the learned potential PET-MAD (154 atoms): 4,420 s on 16 vCPUs (AMD EPYC).", "anneals by molecular dynamics, and relaxations with a learned potential, and not DFT (106 atoms): 54 s on one shared H100.", "relaxations with a learned potential, and not DFT, 2 runs (106 to 110 atoms): 1 s each on one shared H100.", "rev-vdW-DF2 relaxation of a slab in our DFT code, 8 runs (106 to 110 atoms): 62 to 303 s each on 16 vCPUs (AMD EPYC).", "rev-vdW-DF2 single point on a slab in our DFT code, with a search for lower electronic states, 4 runs (106 to 110 atoms): 37 to 496 s each on 16 vCPUs (AMD EPYC).", "a search for a fragment's poses with the learned potential PET-MAD (94 atoms): 225 s on 16 vCPUs (AMD EPYC).", "a search for a fragment's poses among spectators with the learned potential PET-MAD (110 atoms): 335 s on 16 vCPUs (AMD EPYC).", "r²SCAN+rVV10 single point on a slab in our DFT code, with a search for lower electronic states, 2 runs (106 to 110 atoms): 218 to 229 s each on 16 vCPUs (AMD EPYC, Intel Xeon).", "optB88-vdW single point on a slab in our DFT code, with a search for lower electronic states, 2 runs (106 to 110 atoms): 78 to 87 s each on 16 vCPUs (AMD EPYC).", "RPBE single point on a slab in our DFT code, with a search for lower electronic states, 2 runs (106 to 110 atoms): 63 to 75 s each on 16 vCPUs (AMD EPYC).", "rev-vdW-DF2 force constants of an adsorbate by finite differences in our DFT code (110 atoms): 489 s on 16 vCPUs (AMD EPYC)."]}